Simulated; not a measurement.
{"formula": "TiTa3C2As2", "space_group": "P3m1", "property": "relaxed structure and formation energy", "method": {"name": "r²SCAN", "program": "dft", "known_error": "On compounds other than oxides and halides in our tests, it missed measured formation enthalpies by 0.06 eV per atom and volumes by 1.6% on average. Its competing phases and elements may have used any of our builds. Put on one zero, their energies agreed within 0.13 meV per atom in nine of ten, but about one magnetic run in fifty ended in another state."}, "notes": ["A learned potential took the relaxation's first steps, and DFT finished it. No distortion of lower symmetry was looked for, except any that an order of spins or orbitals brings, so the crystal may be unstable against one.", "The values with spin–orbit coupling rest on a further run, with no atom moved. All the others leave it out.", "The hull is built from a list of measured and predicted phases of these elements, in the same method. Most of those were relaxed by a learned potential and then loosely by DFT, which in a few left the potential's cell as it was.", "In our tests the cohesive energies of 22 transition metals missed by 0.4 eV per atom on average, and a compound carries its elements' errors in proportion.", "The states at the Fermi level are averaged over about 0.1 eV.", "A label such as Ta1 counts that element's sites, in the structure's order.", "The formation energy is relative to ω-Ti (lower in r²SCAN than its usual form), bcc Ta, graphite and black As (not its usual form).", "Our list of phases has no other structure of this formula, so none was compared."], "structure": {"cell": {"a": 3.304, "c": 11.793}, "sites": [["Ti", "1a", 0, 0, 0], ["Ta", "1a", 0, 0, 0.3074], ["Ta", "1b", "1/3", "2/3", 0.4993], ["Ta", "1b", "1/3", "2/3", 0.8121], ["C", "1c", "2/3", "1/3", 0.4035], ["C", "1c", "2/3", "1/3", 0.9081], ["As", "1a", 0, 0, 0.6558], ["As", "1b", "1/3", "2/3", 0.1524]], "relaxed_in": "r²SCAN", "before_relaxation": {"source": "a calculated one from the Open Quantum Materials Database", "space_group": "P3m1", "cell": {"a": 3.305, "c": 11.922}, "sites": [["Ti", "1a", 0, 0, 0], ["Ta", "1a", 0, 0, 0.3079], ["Ta", "1b", "1/3", "2/3", 0.4998], ["Ta", "1b", "1/3", "2/3", 0.8136], ["C", "1c", "2/3", "1/3", 0.4039], ["C", "1c", "2/3", "1/3", 0.9087], ["As", "1a", 0, 0, 0.6567], ["As", "1b", "1/3", "2/3", 0.1518]]}}, "values": {"formation_energy_eV_per_atom": -0.792, "energy_above_hull_meV_per_atom": 9, "cohesive_energy_eV_per_atom": 6.98, "band_gap_eV": 0.0, "states_at_fermi_level_per_eV_per_atom": 0.25, "unenhanced_sommerfeld_coefficient_mJ_per_K2_per_mol_of_atoms": 0.58, "density_g_per_cm3": 11.39, "volume_Å3_per_atom": 13.94, "magnetic_order": "none", "formation_energy_with_spin_orbit_eV_per_atom": -0.788, "band_gap_with_spin_orbit_eV": 0.0, "states_at_fermi_level_with_spin_orbit_per_eV_per_atom": 0.25, "dimensions_of_bonding": 3, "is_polar": true, "nearest_neighbours_Å": {"Ti–C": 2.19, "Ta–C": 2.22, "Ti–As": 2.62, "Ta–As": 2.64}, "neighbours": {"Ti": "3 C at 2.19 Å, 3 As at 2.62 Å, 3 Ta at 2.92 Å and 6 Ti at 3.30 Å [TiC₃As₃ octahedron, angles 78 to 98°]", "Ta1": "3 C at 2.22 Å, 3 As at 2.64 Å and 9 Ta (3 at 2.96 and 6 at 3.30 Å) [TaC₃As₃ octahedron, angles 77 to 96°]", "Ta2": "3 C at 2.22 Å, 3 As at 2.65 Å and 10 Ta (3 at 2.96, 6 at 3.30 and 1 at 3.69 Å) [TaC₃As₃ octahedron, angles 77 to 96°]", "Ta3": "3 C at 2.22 Å, 3 As at 2.65 Å, 3 Ti at 2.92 Å and 7 Ta (6 at 3.30 and 1 at 3.69 Å) [TaC₃As₃ octahedron, angles 77 to 96°]", "C1": "6 Ta at 2.22 Å", "C2": "3 Ti at 2.19 Å and 3 Ta at 2.22 Å", "As1": "6 Ta at 2.65 Å", "As2": "3 Ti at 2.62 Å and 3 Ta at 2.64 Å"}, "lowest_mixture_of_other_formulas": [{"formula": "Ti2Ta4C3As3", "space_group": "C2/c", "share_of_atoms": 0.75, "formation_energy_eV_per_atom": -0.845, "structure_is_from": "OQMD"}, {"formula": "Ta2CAs", "space_group": "P6_3/mmc", "share_of_atoms": 0.25, "formation_energy_eV_per_atom": -0.667, "structure_is_by_analogy": true}], "energy_above_that_mixture_meV_per_atom": 9}, "notes_on_the_results": {"notes": ["Through its 3 C and 3 As, Ti shares a face with 1 Ta, edges with 6 Ti and 3 Ta, and corners with 9 Ta. Through its 3 C and 3 As, Ta1 shares a face with 1 Ti, edges with 9 Ta, and corners with 6 Ti and 3 Ta (Ta–C–Ta 180°). Through its 3 C and 3 As, Ta2 shares a face with 1 Ta, edges with 9 Ta, and corners with 9 Ta (Ta–C/As–Ta 138 to 180°). Through its 3 C and 3 As, Ta3 shares a face with 1 Ta, edges with 3 Ti and 6 Ta, and corners with 3 Ti and 6 Ta (Ta–As–Ta 138°).", "The relaxed crystal is itself among the listed phases, one from OQMD.", "No lower state came from starting with parallel or opposed spins."]}, "run_times": {"relaxation_and_ground_state": ["The learned potential PET-MAD, first guess at the structure, which DFT may not use (8 atoms): 18 s on 4 vCPUs (AMD EPYC).", "r²SCAN single point, 8 runs (8 atoms): from 10 s (324 k-points, light settings) to 23 s (972 k-points) on 4 vCPUs (AMD EPYC), summing to 1.9 min.", "r²SCAN single point, 3 runs (16 atoms, spin-polarised, light settings): from 12 s (216 k-points) to 25 s (288 k-points) on 16 vCPUs (AMD EPYC), summing to 52 s.", "r²SCAN relaxation (8 atoms, 450 k-points, 5 steps): 11 s on 16 vCPUs (AMD EPYC).", "r²SCAN single point with band energies (8 atoms, 576 k-points, bands at 230 k-points): 11 s on 16 vCPUs (AMD EPYC).", "r²SCAN single point with density of states (8 atoms, 225 k-points, 1,800-point k-mesh for the density of states): 21 s on 4 vCPUs (AMD EPYC).", "r²SCAN+SOC single point with density of states (8 atoms, 225 k-points, 1,800-point k-mesh for the density of states): 19 s on 16 vCPUs (AMD EPYC).", "Together these used 35 vCPU-minutes."]}}